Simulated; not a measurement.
{"material": "amorphous Y₀.₆B₀.₄O₀.₉₁N₀.₃₉ on GaN", "family": "amorphous insulators on GaN and silicon carbide", "design": {"channel": "GaN", "host": "Y", "guest": "B", "share": 0.4, "nitrogen": 0.3}, "what": "one periodic stack of amorphous Y₀.₆B₀.₄O₀.₉₁N₀.₃₉ and GaN(0001), with two interfaces", "formula": "Ga120Y30B20H18N142O51", "method": "Quenched from the melt with the learned potential PET-MAD, and partly relaxed in r²SCAN with the channel's inner planes held. The barriers use this stack's line-up, HSE06 edges for the channel, and dielectric-dependent PBE0 edges for the vibrating glass. The channel is two mirrored halves, whose backs are capped with hydrogen and face each other across a gap.", "check_against_measurements": {"summary": "Barriers for holes were compared with 18 photoemission values from three groups, mostly of simple oxides on GaN. A change of insulator within one group's values was 0.63 eV off, against 1.03 eV for predicting no change, but among the metal oxides alone it was hardly better than predicting no change. Barriers for electrons failed the same check (1.6 eV off, no better than no change), and oxynitrides, the interface's own dipole and the other properties are unchecked.", "properties": {"barrier for holes": {"bar": "missed, with an error in a change of 0.63 eV, where 0.5 was allowed and predicting no change gives 1.03", "least_change_taken_as_resolved": "0.65 eV"}}, "failed": {"barrier for electrons": "an error in a change of 1.63 eV, against a bar of 0.50 and 1.60 for predicting no change"}}, "known_limit": "Against 12 measured cases on GaN and SiC, ten of this method's conduction edges were within about 0.8 eV, as often high as low. MgO's was about 3 eV too low, and that of an oxide of Al and Ti 1.5 eV too high. So a change in the barrier for electrons between insulators was no better than predicting none.", "caveats": ["By our own rule, a cell is partly crystallised if its cations' strongest Bragg peak is over half a perfect crystal's. Glassy ones have 0.15 to 0.4 of it, and some lie between.", "The hybrid's gaps of these glasses can miss those of real films by about 2 eV either way. Silica's is 9.9 eV against a measured 8.9 (Afanas'ev and Stesmans, 2000), and MgO's barriers on GaN are 2.3 eV for holes and 0.1 for electrons, against a measured 1.2 and 2.8 (Supardan and colleagues, 2019)."], "quench_ps": 13.8, "partly_crystallised": false, "strongest_bragg_peak_of_the_cations": 0.158, "barriers_ev": {"electrons": 1.793, "holes": -0.081}, "r2scan_gap_at_one_k_point_ev": 1.756, "largest_force_left_ev_angstrom": 0.124, "structure_from_learned_potential": {"lattice_angstrom": [[9.567, 5.524, 0.0], [-9.567, 5.524, 0.0], [0.0, 0.0, 46.065]], "sites_fractional": [["Ga", 0.0031, 0.5061, 0.608], ["Ga", 0.1754, 0.8345, 0.6105], ["Ga", 0.0189, 0.005, 0.6096], ["Ga", 0.1675, 0.3389, 0.5996], ["Ga", 0.3368, 0.6674, 0.6074], ["Ga", 0.3169, 0.1568, 0.6082], ["Ga", 0.4961, 0.4942, 0.61], ["Ga", 0.6697, 0.8417, 0.6115], ["Ga", 0.4987, 0.0054, 0.6103], ["Ga", 0.6587, 0.3242, 0.6086], ["Ga", 0.8273, 0.6521, 0.611], ["Ga", 0.8388, 0.1705, 0.6129], ["N", 0.1687, 0.6672, 0.5934], ["N", 0.3322, 0.0012, 0.5942], ["N", 0.1652, 0.1735, 0.5914], ["N", 0.3372, 0.5025, 0.5935], ["N", 0.502, 0.8379, 0.5962], ["N", 0.4904, 0.3258, 0.5957], ["N", 0.6648, 0.6671, 0.5974], ["N", 0.8446, 0.0041, 0.5982], ["N", 0.6708, 0.1628, 0.5956], ["N", 0.8304, 0.4914, 0.5944], ["N", 0.9995, 0.8266, 0.598], ["N", 0.9996, 0.3375, 0.5953], ["Ga", 0.1667, 0.6671, 0.5521], ["Ga", 0.3334, 0.9995, 0.5525], ["Ga", 0.1666, 0.1657, 0.5501], ["Ga", 0.3361, 0.5024, 0.5511], ["Ga", 0.501, 0.8349, 0.5533], ["Ga", 0.4987, 0.3323, 0.553], ["Ga", 0.6671, 0.6675, 0.554], ["Ga", 0.8351, 0.0009, 0.5542], ["Ga", 0.6672, 0.1658, 0.5533], ["Ga", 0.8329, 0.4991, 0.5525], ["Ga", 0.9999, 0.8315, 0.554], ["Ga", 0.997, 0.3335, 0.5519], ["N", 0.0, 0.5, 0.5388], ["N", 0.1667, 0.8333, 0.5388], ["N", 0.0, 0.0, 0.5388], ["N", 0.1667, 0.3333, 0.5388], ["N", 0.3333, 0.6667, 0.5388], ["N", 0.3333, 0.1667, 0.5388], ["N", 0.5, 0.5, 0.5388], ["N", 0.6667, 0.8333, 0.5388], ["N", 0.5, 0.0, 0.5388], ["N", 0.6667, 0.3333, 0.5388], ["N", 0.8333, 0.6667, 0.5388], ["N", 0.8333, 0.1667, 0.5388], ["Ga", 0.0, 0.5, 0.4963], ["Ga", 0.1667, 0.8333, 0.4963], ["Ga", 0.0, 0.0, 0.4963], ["Ga", 0.1667, 0.3333, 0.4963], ["Ga", 0.3333, 0.6667, 0.4963], ["Ga", 0.3333, 0.1667, 0.4963], ["Ga", 0.5, 0.5, 0.4963], ["Ga", 0.6667, 0.8333, 0.4963], ["Ga", 0.5, 0.0, 0.4963], ["Ga", 0.6667, 0.3333, 0.4963], ["Ga", 0.8333, 0.6667, 0.4963], ["Ga", 0.8333, 0.1667, 0.4963], ["N", 0.1667, 0.6667, 0.4824], ["N", 0.3333, 1.0, 0.4824], ["N", 0.1667, 0.1667, 0.4824], ["N", 0.3333, 0.5, 0.4824], ["N", 0.5, 0.8333, 0.4824], ["N", 0.5, 0.3333, 0.4824], ["N", 0.6667, 0.6667, 0.4824], ["N", 0.8333, 1.0, 0.4824], ["N", 0.6667, 0.1667, 0.4824], ["N", 0.8333, 0.5, 0.4824], ["N", 0.0, 0.8333, 0.4824], ["N", 1.0, 0.3333, 0.4824], ["Ga", 0.1667, 0.6667, 0.4399], ["Ga", 0.3333, 1.0, 0.4399], ["Ga", 0.1667, 0.1667, 0.4399], ["Ga", 0.3333, 0.5, 0.4399], ["Ga", 0.5, 0.8333, 0.4399], ["Ga", 0.5, 0.3333, 0.4399], ["Ga", 0.6667, 0.6667, 0.4399], ["Ga", 0.8333, 1.0, 0.4399], ["Ga", 0.6667, 0.1667, 0.4399], ["Ga", 0.8333, 0.5, 0.4399], ["Ga", 0.0, 0.8333, 0.4399], ["Ga", 1.0, 0.3333, 0.4399], ["N", 0.0, 0.5, 0.426], ["N", 0.1667, 0.8333, 0.426], ["N", 0.0, 0.0, 0.426], ["N", 0.1667, 0.3333, 0.426], ["N", 0.3333, 0.6667, 0.426], ["N", 0.3333, 0.1667, 0.426], ["N", 0.5, 0.5, 0.426], ["N", 0.6667, 0.8333, 0.426], ["N", 0.5, 0.0, 0.426], ["N", 0.6667, 0.3333, 0.426], ["N", 0.8333, 0.6667, 0.426], ["N", 0.8333, 0.1667, 0.426], ["Ga", 0.0, 0.5, 0.3836], ["Ga", 0.1667, 0.8333, 0.3836], ["Ga", 0.0, 0.0, 0.3836], ["Ga", 0.1667, 0.3333, 0.3836], ["Ga", 0.3333, 0.6667, 0.3836], ["Ga", 0.3333, 0.1667, 0.3836], ["Ga", 0.5, 0.5, 0.3836], ["Ga", 0.6667, 0.8333, 0.3836], ["Ga", 0.5, 0.0, 0.3836], ["Ga", 0.6667, 0.3333, 0.3836], ["Ga", 0.8333, 0.6667, 0.3836], ["Ga", 0.8333, 0.1667, 0.3836], ["N", 0.1667, 0.6667, 0.3697], ["N", 0.3333, 1.0, 0.3697], ["N", 0.1667, 0.1667, 0.3697], ["N", 0.3333, 0.5, 0.3697], ["N", 0.5, 0.8333, 0.3697], ["N", 0.5, 0.3333, 0.3697], ["N", 0.6667, 0.6667, 0.3697], ["N", 0.8333, 1.0, 0.3697], ["N", 0.6667, 0.1667, 0.3697], ["N", 0.8333, 0.5, 0.3697], ["N", 0.0, 0.8333, 0.3697], ["N", 1.0, 0.3333, 0.3697], ["H", 0.3333, 1.0, 0.3475], ["H", 0.1667, 0.1667, 0.3475], ["H", 0.3333, 0.5, 0.3475], ["H", 0.5, 0.8333, 0.3475], ["H", 0.6667, 0.6667, 0.3475], ["H", 0.6667, 0.1667, 0.3475], ["H", 0.8333, 0.5, 0.3475], ["H", 0.0, 0.8333, 0.3475], ["H", 1.0, 0.3333, 0.3475], ["Ga", 0.0102, 0.498, 0.9985], ["Ga", 0.1678, 0.8253, 0.9984], ["Ga", 0.004, 0.9999, 0.0062], ["Ga", 0.1671, 0.3355, 0.0026], ["Ga", 0.3565, 0.6615, 0.999], ["Ga", 0.3522, 0.1677, 0.9951], ["Ga", 0.5016, 0.5159, 0.9997], ["Ga", 0.6573, 0.826, 0.9986], ["Ga", 0.499, 0.9944, 0.0019], ["Ga", 0.6762, 0.3466, 0.9962], ["Ga", 0.8343, 0.6709, 0.0022], ["Ga", 0.8283, 0.1653, 0.9997], ["N", 0.1798, 0.6632, 0.0116], ["N", 0.3319, 0.9966, 0.013], ["N", 0.1764, 0.1673, 0.0106], ["N", 0.3304, 0.492, 0.0173], ["N", 0.5035, 0.8341, 0.0162], ["N", 0.507, 0.3434, 0.0108], ["N", 0.6717, 0.6715, 0.0159], ["N", 0.8351, 1.0, 0.0126], ["N", 0.6636, 0.1697, 0.0127], ["N", 0.8451, 0.5068, 0.0136], ["N", 0.0073, 0.8347, 0.0145], ["N", 0.9958, 0.327, 0.0146], ["Ga", 0.1689, 0.6656, 0.0551], ["Ga", 0.3327, 0.9996, 0.0557], ["Ga", 0.1704, 0.1686, 0.0562], ["Ga", 0.3338, 0.5002, 0.0579], ["Ga", 0.5001, 0.8327, 0.0573], ["Ga", 0.5016, 0.3355, 0.0547], ["Ga", 0.6666, 0.6673, 0.0572], ["Ga", 0.8315, 0.9997, 0.0564], ["Ga", 0.666, 0.1678, 0.0558], ["Ga", 0.8348, 0.5, 0.0559], ["Ga", 0.0011, 0.8319, 0.0573], ["Ga", 0.999, 0.333, 0.0567], ["N", 0.0, 0.5, 0.0703], ["N", 0.1667, 0.8333, 0.0703], ["N", 0.0, 0.0, 0.0703], ["N", 0.1667, 0.3333, 0.0703], ["N", 0.3333, 0.6667, 0.0703], ["N", 0.3333, 0.1667, 0.0703], ["N", 0.5, 0.5, 0.0703], ["N", 0.6667, 0.8333, 0.0703], ["N", 0.5, 0.0, 0.0703], ["N", 0.6667, 0.3333, 0.0703], ["N", 0.8333, 0.6667, 0.0703], ["N", 0.8333, 0.1667, 0.0703], ["Ga", 0.0, 0.5, 0.1128], ["Ga", 0.1667, 0.8333, 0.1128], ["Ga", 0.0, 0.0, 0.1128], ["Ga", 0.1667, 0.3333, 0.1128], ["Ga", 0.3333, 0.6667, 0.1128], ["Ga", 0.3333, 0.1667, 0.1128], ["Ga", 0.5, 0.5, 0.1128], ["Ga", 0.6667, 0.8333, 0.1128], ["Ga", 0.5, 0.0, 0.1128], ["Ga", 0.6667, 0.3333, 0.1128], ["Ga", 0.8333, 0.6667, 0.1128], ["Ga", 0.8333, 0.1667, 0.1128], ["N", 0.1667, 0.6667, 0.1267], ["N", 0.3333, 1.0, 0.1267], ["N", 0.1667, 0.1667, 0.1267], ["N", 0.3333, 0.5, 0.1267], ["N", 0.5, 0.8333, 0.1267], ["N", 0.5, 0.3333, 0.1267], ["N", 0.6667, 0.6667, 0.1267], ["N", 0.8333, 1.0, 0.1267], ["N", 0.6667, 0.1667, 0.1267], ["N", 0.8333, 0.5, 0.1267], ["N", 0.0, 0.8333, 0.1267], ["N", 1.0, 0.3333, 0.1267], ["Ga", 0.1667, 0.6667, 0.1691], ["Ga", 0.3333, 1.0, 0.1691], ["Ga", 0.1667, 0.1667, 0.1691], ["Ga", 0.3333, 0.5, 0.1691], ["Ga", 0.5, 0.8333, 0.1691], ["Ga", 0.5, 0.3333, 0.1691], ["Ga", 0.6667, 0.6667, 0.1691], ["Ga", 0.8333, 1.0, 0.1691], ["Ga", 0.6667, 0.1667, 0.1691], ["Ga", 0.8333, 0.5, 0.1691], ["Ga", 0.0, 0.8333, 0.1691], ["Ga", 1.0, 0.3333, 0.1691], ["N", 0.0, 0.5, 0.183], ["N", 0.1667, 0.8333, 0.183], ["N", 0.0, 0.0, 0.183], ["N", 0.1667, 0.3333, 0.183], ["N", 0.3333, 0.6667, 0.183], ["N", 0.3333, 0.1667, 0.183], ["N", 0.5, 0.5, 0.183], ["N", 0.6667, 0.8333, 0.183], ["N", 0.5, 0.0, 0.183], ["N", 0.6667, 0.3333, 0.183], ["N", 0.8333, 0.6667, 0.183], ["N", 0.8333, 0.1667, 0.183], ["Ga", 0.0, 0.5, 0.2255], ["Ga", 0.1667, 0.8333, 0.2255], ["Ga", 0.0, 0.0, 0.2255], ["Ga", 0.1667, 0.3333, 0.2255], ["Ga", 0.3333, 0.6667, 0.2255], ["Ga", 0.3333, 0.1667, 0.2255], ["Ga", 0.5, 0.5, 0.2255], ["Ga", 0.6667, 0.8333, 0.2255], ["Ga", 0.5, 0.0, 0.2255], ["Ga", 0.6667, 0.3333, 0.2255], ["Ga", 0.8333, 0.6667, 0.2255], ["Ga", 0.8333, 0.1667, 0.2255], ["N", 0.1667, 0.6667, 0.2394], ["N", 0.3333, 1.0, 0.2394], ["N", 0.1667, 0.1667, 0.2394], ["N", 0.3333, 0.5, 0.2394], ["N", 0.5, 0.8333, 0.2394], ["N", 0.5, 0.3333, 0.2394], ["N", 0.6667, 0.6667, 0.2394], ["N", 0.8333, 1.0, 0.2394], ["N", 0.6667, 0.1667, 0.2394], ["N", 0.8333, 0.5, 0.2394], ["N", 0.0, 0.8333, 0.2394], ["N", 1.0, 0.3333, 0.2394], ["H", 0.3333, 1.0, 0.2616], ["H", 0.1667, 0.1667, 0.2616], ["H", 0.3333, 0.5, 0.2616], ["H", 0.5, 0.8333, 0.2616], ["H", 0.6667, 0.6667, 0.2616], ["H", 0.6667, 0.1667, 0.2616], ["H", 0.8333, 0.5, 0.2616], ["H", 0.0, 0.8333, 0.2616], ["H", 1.0, 0.3333, 0.2616], ["O", 0.5638, 0.3509, 0.8695], ["N", 0.9926, 0.4523, 0.9555], ["N", 0.3736, 0.8697, 0.6945], ["N", 0.2434, 0.3424, 0.6848], ["Y", 0.4428, 0.1565, 0.8425], ["O", 0.9022, 0.5292, 0.8183], ["Y", 0.2482, 0.0745, 0.7641], ["B", 0.7557, 0.4456, 0.6601], ["O", 0.8405, 0.7432, 0.7742], ["O", 0.3635, 0.0003, 0.8827], ["O", 0.2629, 0.3649, 0.8597], ["O", 0.5302, 0.715, 0.7059], ["O", 0.6848, 0.9177, 0.9613], ["O", 0.7434, 0.6086, 0.708], ["Y", 0.6981, 0.7748, 0.813], ["O", 0.3809, 0.6025, 0.8906], ["Y", 0.968, 0.6881, 0.6868], ["Y", 0.1606, 0.1996, 0.8282], ["N", 0.6461, 0.3088, 0.6495], ["O", 0.5664, 0.9676, 0.7438], ["O", 0.5649, 0.5308, 0.9148], ["O", 0.0916, 0.8573, 0.7854], ["O", 0.3458, 0.2054, 0.8031], ["B", 0.9453, 0.2126, 0.8522], ["Y", 0.3635, 0.4974, 0.9324], ["O", 0.013, 0.9727, 0.7568], ["O", 0.8969, 0.9888, 0.9137], ["Y", 0.1597, 0.493, 0.8758], ["B", 0.9763, 0.8522, 0.7724], ["Y", 0.796, 0.3887, 0.8596], ["Y", 0.5752, 0.3298, 0.9198], ["N", 0.3552, 0.9844, 0.7397], ["O", 0.0749, 0.5827, 0.712], ["Y", 0.3594, 0.6908, 0.734], ["O", 0.3077, 0.4597, 0.7329], ["O", 0.8118, 0.2075, 0.9593], ["Y", 0.6534, 0.6718, 0.6709], ["N", 0.4005, 0.1546, 0.9551], ["O", 0.607, 0.171, 0.6939], ["B", 0.0343, 0.5538, 0.7407], ["Y", 0.6106, 0.9509, 0.6921], ["O", 0.1743, 0.3849, 0.9635], ["N", 0.95, 0.0997, 0.8592], ["O", 0.5795, 0.1836, 0.756], ["N", 0.5707, 0.9193, 0.916], ["O", 0.1372, 0.789, 0.9587], ["O", 0.8938, 0.2685, 0.7279], ["O", 0.4926, 0.6668, 0.7695], ["B", 0.0785, 0.3918, 0.9442], ["O", 0.14, 0.5918, 0.7607], ["O", 0.8787, 0.7864, 0.8334], ["N", 0.464, 0.4832, 0.6505], ["O", 0.6068, 0.7566, 0.8557], ["Y", 0.9299, 0.8772, 0.8754], ["N", 0.741, 0.3925, 0.956], ["B", 0.3, 0.1587, 0.9365], ["Y", 0.1231, 0.1739, 0.8991], ["Y", 0.7103, 0.4538, 0.7931], ["Y", 0.9459, 0.1303, 0.7589], ["N", 0.1378, 0.2994, 0.7868], ["O", 0.6616, 0.8552, 0.6515], ["Y", 0.6446, 0.0782, 0.7929], ["Y", 0.7944, 0.1154, 0.915], ["O", 0.1683, 0.9014, 0.7045], ["O", 0.8428, 0.7025, 0.905], ["O", 0.3325, 0.2843, 0.9224], ["B", 0.3609, 0.9046, 0.6645], ["Y", 0.3928, 0.4372, 0.7779], ["Y", 0.0595, 0.4495, 0.8002], ["N", 0.446, 0.9301, 0.823], ["O", 0.8765, 0.208, 0.6515], ["N", 0.8814, 0.4676, 0.7499], ["N", 0.7973, 0.5878, 0.65], ["N", 0.0832, 0.3497, 0.9152], ["O", 0.8264, 0.7069, 0.9635], ["N", 0.4838, 0.636, 0.9696], ["O", 0.2954, 0.6267, 0.6469], ["O", 0.6521, 0.2583, 0.8205], ["B", 0.3381, 0.7975, 0.8233], ["O", 0.0541, 0.5523, 0.6494], ["B", 0.581, 0.1733, 0.6649], ["Y", 0.9868, 0.3551, 0.6835], ["O", 0.7783, 0.9164, 0.7171], ["B", 0.5723, 0.9161, 0.9467], ["B", 0.113, 0.7065, 0.8863], ["O", 0.4721, 0.9289, 0.963], ["Y", 0.6708, 0.7006, 0.7408], ["N", 0.9681, 0.3393, 0.8451], ["B", 0.2787, 0.3478, 0.7162], ["B", 0.8427, 0.3485, 0.9556], ["Y", 0.1606, 0.084, 0.6856], ["B", 0.195, 0.6623, 0.6502], ["O", 0.8569, 0.2669, 0.778], ["N", 0.1105, 0.8235, 0.8747], ["N", 0.4832, 0.0311, 0.6512], ["Y", 0.7121, 0.7544, 0.9322], ["O", 0.5843, 0.4582, 0.7553], ["O", 0.8311, 0.4415, 0.6844], ["Y", 0.0489, 0.7429, 0.8263], ["N", 0.2306, 0.668, 0.8291], ["Y", 0.6749, 0.3767, 0.7215], ["Y", 0.3156, 0.9255, 0.9313], ["Y", 0.5026, 0.519, 0.865], ["B", 0.2267, 0.9656, 0.8733], ["B", 0.5021, 0.0474, 0.7444], ["O", 0.9981, 0.5721, 0.8832], ["O", 0.1842, 0.0411, 0.9264], ["B", 0.8995, 0.9687, 0.7019], ["O", 0.5739, 0.5286, 0.8152], ["N", 0.2277, 0.8083, 0.6493], ["Y", 0.9362, 0.6289, 0.9372], ["N", 0.2011, 0.0661, 0.86], ["O", 0.7739, 0.9829, 0.7904], ["O", 0.2793, 0.2311, 0.7277], ["O", 0.1739, 0.0653, 0.6387], ["O", 0.7233, 0.2574, 0.8979], ["B", 0.352, 0.4181, 0.6668], ["Y", 0.4606, 0.8175, 0.8755], ["B", 0.872, 0.3319, 0.7513], ["O", 0.2276, 0.7175, 0.9009], ["O", 0.9943, 0.1096, 0.7048], ["O", 0.933, 0.8884, 0.6839], ["B", 0.2965, 0.9151, 0.7129]]}, "structure_after_r2scan": {"lattice_angstrom": [[9.567, 5.524, 0.0], [-9.567, 5.524, 0.0], [0.0, 0.0, 46.065]], "sites_fractional": [["Ga", 0.0016, 0.5061, 0.6084], ["Ga", 0.1727, 0.8351, 0.6109], ["Ga", 0.0172, 0.0057, 0.6099], ["Ga", 0.1661, 0.3382, 0.6003], ["Ga", 0.335, 0.6673, 0.6077], ["Ga", 0.3154, 0.1571, 0.6085], ["Ga", 0.4944, 0.4943, 0.6106], ["Ga", 0.6676, 0.8424, 0.6118], ["Ga", 0.4965, 0.0052, 0.6108], ["Ga", 0.6572, 0.3242, 0.6088], ["Ga", 0.8246, 0.6522, 0.6114], ["Ga", 0.8364, 0.1705, 0.6128], ["N", 0.1673, 0.6678, 0.5936], ["N", 0.3301, 0.0009, 0.5945], ["N", 0.1638, 0.1731, 0.5914], ["N", 0.3356, 0.5026, 0.5938], ["N", 0.4999, 0.8382, 0.5962], ["N", 0.4893, 0.3264, 0.5957], ["N", 0.6627, 0.6674, 0.5974], ["N", 0.8428, 0.0044, 0.5981], ["N", 0.6682, 0.1625, 0.5956], ["N", 0.8293, 0.4917, 0.5946], ["N", 0.9977, 0.8272, 0.598], ["N", 0.9985, 0.3376, 0.5953], ["Ga", 0.1666, 0.6673, 0.5523], ["Ga", 0.3332, 0.9995, 0.5527], ["Ga", 0.1666, 0.1659, 0.5503], ["Ga", 0.336, 0.5023, 0.5515], ["Ga", 0.5007, 0.8351, 0.5535], ["Ga", 0.4983, 0.3323, 0.5532], ["Ga", 0.6666, 0.6675, 0.5542], ["Ga", 0.8349, 0.0009, 0.5544], ["Ga", 0.6667, 0.1656, 0.5535], ["Ga", 0.8327, 0.4991, 0.5528], ["Ga", 0.9996, 0.8315, 0.5542], ["Ga", 0.997, 0.3336, 0.5522], ["N", 0.0, 0.5, 0.5388], ["N", 0.1667, 0.8333, 0.5388], ["N", 0.0, 0.0, 0.5388], ["N", 0.1667, 0.3333, 0.5388], ["N", 0.3333, 0.6667, 0.5388], ["N", 0.3333, 0.1667, 0.5388], ["N", 0.5, 0.5, 0.5388], ["N", 0.6667, 0.8333, 0.5388], ["N", 0.5, 0.0, 0.5388], ["N", 0.6667, 0.3333, 0.5388], ["N", 0.8333, 0.6667, 0.5388], ["N", 0.8333, 0.1667, 0.5388], ["Ga", 0.0, 0.5, 0.4963], ["Ga", 0.1667, 0.8333, 0.4963], ["Ga", 0.0, 0.0, 0.4963], ["Ga", 0.1667, 0.3333, 0.4963], ["Ga", 0.3333, 0.6667, 0.4963], ["Ga", 0.3333, 0.1667, 0.4963], ["Ga", 0.5, 0.5, 0.4963], ["Ga", 0.6667, 0.8333, 0.4963], ["Ga", 0.5, 0.0, 0.4963], ["Ga", 0.6667, 0.3333, 0.4963], ["Ga", 0.8333, 0.6667, 0.4963], ["Ga", 0.8333, 0.1667, 0.4963], ["N", 0.1667, 0.6667, 0.4824], ["N", 0.3333, 1.0, 0.4824], ["N", 0.1667, 0.1667, 0.4824], ["N", 0.3333, 0.5, 0.4824], ["N", 0.5, 0.8333, 0.4824], ["N", 0.5, 0.3333, 0.4824], ["N", 0.6667, 0.6667, 0.4824], ["N", 0.8333, 1.0, 0.4824], ["N", 0.6667, 0.1667, 0.4824], ["N", 0.8333, 0.5, 0.4824], ["N", 0.0, 0.8333, 0.4824], ["N", 1.0, 0.3333, 0.4824], ["Ga", 0.1667, 0.6667, 0.4399], ["Ga", 0.3333, 1.0, 0.4399], ["Ga", 0.1667, 0.1667, 0.4399], ["Ga", 0.3333, 0.5, 0.4399], ["Ga", 0.5, 0.8333, 0.4399], ["Ga", 0.5, 0.3333, 0.4399], ["Ga", 0.6667, 0.6667, 0.4399], ["Ga", 0.8333, 1.0, 0.4399], ["Ga", 0.6667, 0.1667, 0.4399], ["Ga", 0.8333, 0.5, 0.4399], ["Ga", 0.0, 0.8333, 0.4399], ["Ga", 1.0, 0.3333, 0.4399], ["N", 0.0, 0.5, 0.426], ["N", 0.1667, 0.8333, 0.426], ["N", 0.0, 0.0, 0.426], ["N", 0.1667, 0.3333, 0.426], ["N", 0.3333, 0.6667, 0.426], ["N", 0.3333, 0.1667, 0.426], ["N", 0.5, 0.5, 0.426], ["N", 0.6667, 0.8333, 0.426], ["N", 0.5, 0.0, 0.426], ["N", 0.6667, 0.3333, 0.426], ["N", 0.8333, 0.6667, 0.426], ["N", 0.8333, 0.1667, 0.426], ["Ga", 0.0, 0.5, 0.3836], ["Ga", 0.1667, 0.8333, 0.3836], ["Ga", 0.0, 0.0, 0.3836], ["Ga", 0.1667, 0.3333, 0.3836], ["Ga", 0.3333, 0.6667, 0.3836], ["Ga", 0.3333, 0.1667, 0.3836], ["Ga", 0.5, 0.5, 0.3836], ["Ga", 0.6667, 0.8333, 0.3836], ["Ga", 0.5, 0.0, 0.3836], ["Ga", 0.6667, 0.3333, 0.3836], ["Ga", 0.8333, 0.6667, 0.3836], ["Ga", 0.8333, 0.1667, 0.3836], ["N", 0.1667, 0.6667, 0.3697], ["N", 0.3333, 1.0, 0.3697], ["N", 0.1667, 0.1667, 0.3697], ["N", 0.3333, 0.5, 0.3697], ["N", 0.5, 0.8333, 0.3697], ["N", 0.5, 0.3333, 0.3697], ["N", 0.6667, 0.6667, 0.3697], ["N", 0.8333, 1.0, 0.3697], ["N", 0.6667, 0.1667, 0.3697], ["N", 0.8333, 0.5, 0.3697], ["N", 0.0, 0.8333, 0.3697], ["N", 1.0, 0.3333, 0.3697], ["H", 0.3333, 1.0, 0.3475], ["H", 0.1667, 0.1667, 0.3475], ["H", 0.3333, 0.5, 0.3475], ["H", 0.5, 0.8333, 0.3475], ["H", 0.6667, 0.6667, 0.3475], ["H", 0.6667, 0.1667, 0.3475], ["H", 0.8333, 0.5, 0.3475], ["H", 0.0, 0.8333, 0.3475], ["H", 1.0, 0.3333, 0.3475], ["Ga", 0.0068, 0.4968, 0.9984], ["Ga", 0.1656, 0.8244, 0.9984], ["Ga", 0.0022, 0.9989, 0.006], ["Ga", 0.165, 0.3354, 0.0025], ["Ga", 0.3539, 0.6604, 0.9989], ["Ga", 0.3491, 0.1665, 0.9955], ["Ga", 0.4987, 0.5154, 0.9996], ["Ga", 0.6551, 0.8258, 0.9984], ["Ga", 0.4965, 0.993, 0.0014], ["Ga", 0.6732, 0.3449, 0.996], ["Ga", 0.8316, 0.67, 0.0019], ["Ga", 0.8263, 0.1644, 0.9991], ["N", 0.177, 0.6618, 0.0116], ["N", 0.3301, 0.9955, 0.0131], ["N", 0.1743, 0.1671, 0.0109], ["N", 0.3284, 0.4914, 0.0174], ["N", 0.5015, 0.8334, 0.0162], ["N", 0.5054, 0.3428, 0.0109], ["N", 0.6694, 0.6713, 0.0158], ["N", 0.8335, 0.9998, 0.0125], ["N", 0.6615, 0.1684, 0.0125], ["N", 0.8427, 0.5059, 0.0134], ["N", 0.0051, 0.8337, 0.0145], ["N", 0.9935, 0.3262, 0.0145], ["Ga", 0.1688, 0.6653, 0.0549], ["Ga", 0.3325, 0.9993, 0.0556], ["Ga", 0.1703, 0.1687, 0.0559], ["Ga", 0.3335, 0.5001, 0.0579], ["Ga", 0.4998, 0.8327, 0.0571], ["Ga", 0.5016, 0.3357, 0.0545], ["Ga", 0.6664, 0.6673, 0.057], ["Ga", 0.8312, 0.9999, 0.0561], ["Ga", 0.6656, 0.1676, 0.0555], ["Ga", 0.8346, 0.5001, 0.0557], ["Ga", 0.0009, 0.8318, 0.0571], ["Ga", 0.9986, 0.3328, 0.0565], ["N", 0.0, 0.5, 0.0703], ["N", 0.1667, 0.8333, 0.0703], ["N", 0.0, 0.0, 0.0703], ["N", 0.1667, 0.3333, 0.0703], ["N", 0.3333, 0.6667, 0.0703], ["N", 0.3333, 0.1667, 0.0703], ["N", 0.5, 0.5, 0.0703], ["N", 0.6667, 0.8333, 0.0703], ["N", 0.5, 0.0, 0.0703], ["N", 0.6667, 0.3333, 0.0703], ["N", 0.8333, 0.6667, 0.0703], ["N", 0.8333, 0.1667, 0.0703], ["Ga", 0.0, 0.5, 0.1128], ["Ga", 0.1667, 0.8333, 0.1128], ["Ga", 0.0, 0.0, 0.1128], ["Ga", 0.1667, 0.3333, 0.1128], ["Ga", 0.3333, 0.6667, 0.1128], ["Ga", 0.3333, 0.1667, 0.1128], ["Ga", 0.5, 0.5, 0.1128], ["Ga", 0.6667, 0.8333, 0.1128], ["Ga", 0.5, 0.0, 0.1128], ["Ga", 0.6667, 0.3333, 0.1128], ["Ga", 0.8333, 0.6667, 0.1128], ["Ga", 0.8333, 0.1667, 0.1128], ["N", 0.1667, 0.6667, 0.1267], ["N", 0.3333, 1.0, 0.1267], ["N", 0.1667, 0.1667, 0.1267], ["N", 0.3333, 0.5, 0.1267], ["N", 0.5, 0.8333, 0.1267], ["N", 0.5, 0.3333, 0.1267], ["N", 0.6667, 0.6667, 0.1267], ["N", 0.8333, 1.0, 0.1267], ["N", 0.6667, 0.1667, 0.1267], ["N", 0.8333, 0.5, 0.1267], ["N", 0.0, 0.8333, 0.1267], ["N", 1.0, 0.3333, 0.1267], ["Ga", 0.1667, 0.6667, 0.1691], ["Ga", 0.3333, 1.0, 0.1691], ["Ga", 0.1667, 0.1667, 0.1691], ["Ga", 0.3333, 0.5, 0.1691], ["Ga", 0.5, 0.8333, 0.1691], ["Ga", 0.5, 0.3333, 0.1691], ["Ga", 0.6667, 0.6667, 0.1691], ["Ga", 0.8333, 1.0, 0.1691], ["Ga", 0.6667, 0.1667, 0.1691], ["Ga", 0.8333, 0.5, 0.1691], ["Ga", 0.0, 0.8333, 0.1691], ["Ga", 1.0, 0.3333, 0.1691], ["N", 0.0, 0.5, 0.183], ["N", 0.1667, 0.8333, 0.183], ["N", 0.0, 0.0, 0.183], ["N", 0.1667, 0.3333, 0.183], ["N", 0.3333, 0.6667, 0.183], ["N", 0.3333, 0.1667, 0.183], ["N", 0.5, 0.5, 0.183], ["N", 0.6667, 0.8333, 0.183], ["N", 0.5, 0.0, 0.183], ["N", 0.6667, 0.3333, 0.183], ["N", 0.8333, 0.6667, 0.183], ["N", 0.8333, 0.1667, 0.183], ["Ga", 0.0, 0.5, 0.2255], ["Ga", 0.1667, 0.8333, 0.2255], ["Ga", 0.0, 0.0, 0.2255], ["Ga", 0.1667, 0.3333, 0.2255], ["Ga", 0.3333, 0.6667, 0.2255], ["Ga", 0.3333, 0.1667, 0.2255], ["Ga", 0.5, 0.5, 0.2255], ["Ga", 0.6667, 0.8333, 0.2255], ["Ga", 0.5, 0.0, 0.2255], ["Ga", 0.6667, 0.3333, 0.2255], ["Ga", 0.8333, 0.6667, 0.2255], ["Ga", 0.8333, 0.1667, 0.2255], ["N", 0.1667, 0.6667, 0.2394], ["N", 0.3333, 1.0, 0.2394], ["N", 0.1667, 0.1667, 0.2394], ["N", 0.3333, 0.5, 0.2394], ["N", 0.5, 0.8333, 0.2394], ["N", 0.5, 0.3333, 0.2394], ["N", 0.6667, 0.6667, 0.2394], ["N", 0.8333, 1.0, 0.2394], ["N", 0.6667, 0.1667, 0.2394], ["N", 0.8333, 0.5, 0.2394], ["N", 0.0, 0.8333, 0.2394], ["N", 1.0, 0.3333, 0.2394], ["H", 0.3333, 1.0, 0.2616], ["H", 0.1667, 0.1667, 0.2616], ["H", 0.3333, 0.5, 0.2616], ["H", 0.5, 0.8333, 0.2616], ["H", 0.6667, 0.6667, 0.2616], ["H", 0.6667, 0.1667, 0.2616], ["H", 0.8333, 0.5, 0.2616], ["H", 0.0, 0.8333, 0.2616], ["H", 1.0, 0.3333, 0.2616], ["O", 0.5518, 0.345, 0.8695], ["N", 0.9875, 0.4493, 0.956], ["N", 0.3655, 0.8687, 0.6953], ["N", 0.2342, 0.3412, 0.6839], ["Y", 0.4284, 0.1491, 0.8426], ["O", 0.8794, 0.5178, 0.8173], ["Y", 0.2354, 0.0689, 0.7639], ["B", 0.7515, 0.4455, 0.6601], ["O", 0.8274, 0.7456, 0.7739], ["O", 0.3506, 0.9967, 0.8829], ["O", 0.2496, 0.3587, 0.8596], ["O", 0.5158, 0.7096, 0.7061], ["O", 0.6774, 0.9139, 0.9612], ["O", 0.7396, 0.6115, 0.7083], ["Y", 0.6862, 0.7665, 0.8128], ["O", 0.3688, 0.5975, 0.8902], ["Y", 0.9651, 0.6891, 0.6871], ["Y", 0.1459, 0.1929, 0.828], ["N", 0.6419, 0.3086, 0.6495], ["O", 0.5798, 0.9948, 0.7432], ["O", 0.5572, 0.5279, 0.9145], ["O", 0.0776, 0.8575, 0.7857], ["O", 0.332, 0.1991, 0.8032], ["B", 0.9318, 0.2083, 0.8528], ["Y", 0.3574, 0.4962, 0.9318], ["O", 0.0019, 0.9712, 0.7557], ["O", 0.8881, 0.9823, 0.9143], ["Y", 0.1469, 0.488, 0.8756], ["B", 0.9632, 0.8523, 0.772], ["Y", 0.7829, 0.3839, 0.8591], ["Y", 0.568, 0.3277, 0.9195], ["N", 0.3595, 0.9974, 0.7398], ["O", 0.0699, 0.5811, 0.7127], ["Y", 0.3359, 0.6758, 0.7326], ["O", 0.2821, 0.4512, 0.7324], ["O", 0.8076, 0.2047, 0.9587], ["Y", 0.6504, 0.6762, 0.6718], ["N", 0.3926, 0.1528, 0.9556], ["O", 0.5943, 0.173, 0.6945], ["B", 0.0225, 0.5502, 0.7412], ["Y", 0.6018, 0.9503, 0.6933], ["O", 0.1712, 0.3842, 0.9636], ["N", 0.935, 0.0952, 0.8605], ["O", 0.5776, 0.2001, 0.7575], ["N", 0.5625, 0.9147, 0.9159], ["O", 0.1325, 0.7867, 0.959], ["O", 0.8869, 0.2666, 0.7277], ["O", 0.4724, 0.6602, 0.7683], ["B", 0.0726, 0.3886, 0.9445], ["O", 0.1253, 0.5899, 0.7618], ["O", 0.8649, 0.779, 0.8337], ["N", 0.4606, 0.4835, 0.6509], ["O", 0.5943, 0.7485, 0.8555], ["Y", 0.9224, 0.8748, 0.8749], ["N", 0.7352, 0.3892, 0.956], ["B", 0.2922, 0.1565, 0.9369], ["Y", 0.1164, 0.1708, 0.899], ["Y", 0.6858, 0.4292, 0.7919], ["Y", 0.9334, 0.1265, 0.7586], ["N", 0.123, 0.2924, 0.7869], ["O", 0.6583, 0.857, 0.6515], ["Y", 0.6318, 0.0689, 0.7929], ["Y", 0.7878, 0.1119, 0.914], ["O", 0.1636, 0.9036, 0.7068], ["O", 0.8375, 0.7004, 0.905], ["O", 0.3248, 0.2821, 0.9229], ["B", 0.3533, 0.9043, 0.6654], ["Y", 0.3771, 0.4322, 0.7773], ["Y", 0.0429, 0.4396, 0.8002], ["N", 0.433, 0.92, 0.824], ["O", 0.8724, 0.2097, 0.6512], ["N", 0.8699, 0.4628, 0.7496], ["N", 0.7926, 0.588, 0.6502], ["N", 0.0752, 0.3461, 0.9155], ["O", 0.8227, 0.7044, 0.9634], ["N", 0.4792, 0.6334, 0.9696], ["O", 0.2943, 0.6332, 0.6471], ["O", 0.6372, 0.2443, 0.8215], ["B", 0.3229, 0.7876, 0.8237], ["O", 0.0509, 0.5516, 0.6495], ["B", 0.5739, 0.1736, 0.6652], ["Y", 0.9794, 0.3545, 0.684], ["O", 0.7666, 0.9047, 0.7148], ["B", 0.5654, 0.913, 0.9465], ["B", 0.1011, 0.7018, 0.8854], ["O", 0.465, 0.9265, 0.9628], ["Y", 0.6558, 0.6957, 0.7412], ["N", 0.9552, 0.3348, 0.8453], ["B", 0.2626, 0.3428, 0.7156], ["B", 0.8374, 0.3459, 0.9555], ["Y", 0.154, 0.0821, 0.686], ["B", 0.1907, 0.6644, 0.6504], ["O", 0.8416, 0.26, 0.7776], ["N", 0.0999, 0.8175, 0.8728], ["N", 0.4771, 0.03, 0.6516], ["Y", 0.7078, 0.7527, 0.9316], ["O", 0.5694, 0.4585, 0.7541], ["O", 0.8262, 0.4428, 0.6846], ["Y", 0.0305, 0.7313, 0.8251], ["N", 0.214, 0.6587, 0.8297], ["Y", 0.666, 0.3812, 0.7207], ["Y", 0.3076, 0.9227, 0.9309], ["Y", 0.4892, 0.512, 0.8644], ["B", 0.2139, 0.9604, 0.8729], ["B", 0.5069, 0.0665, 0.7443], ["O", 0.9857, 0.5672, 0.8827], ["O", 0.1769, 0.0388, 0.9268], ["B", 0.8909, 0.9631, 0.7005], ["O", 0.5581, 0.519, 0.8143], ["N", 0.2187, 0.8088, 0.6503], ["Y", 0.9316, 0.6264, 0.9367], ["N", 0.1872, 0.0622, 0.8606], ["O", 0.7621, 0.9754, 0.7904], ["O", 0.2666, 0.2288, 0.7273], ["O", 0.1724, 0.068, 0.6391], ["O", 0.7175, 0.2575, 0.8984], ["B", 0.3457, 0.4176, 0.6666], ["Y", 0.4513, 0.8124, 0.8751], ["B", 0.8588, 0.3268, 0.751], ["O", 0.2134, 0.7131, 0.9011], ["O", 0.9833, 0.1038, 0.7043], ["O", 0.9297, 0.8868, 0.6826], ["B", 0.2945, 0.92, 0.7141]]}, "definitions": "The barrier for holes is the channel's valence edge less the insulator's, and that for electrons is the insulator's conduction edge less the channel's. By our own rule, the glass's valence edge passes over one filled level for every 20 anions, which in oxides usually puts it 0.2 to 0.7 eV under the highest, and with nitrogen can put it further. Its conduction edge passes over up to as many empty levels that are spread over fewer than ten atoms.", "run_times": ["r²SCAN and HSE06 on the channel's crystal (4 atoms): 11 s on 16 vCPUs (Intel Xeon).", "melt, quench and vibrations of the glass with PET-MAD, 6 runs (115 atoms): 1,959 to 2,576 s each on 4 vCPUs (AMD EPYC).", "r²SCAN relaxation of the glass in the DFT code, 6 runs (115 atoms): 217 to 849 s each on 16 vCPUs (Intel Xeon).", "levels of the glass in the DFT code, once with HSE06 and twice with dielectric-dependent PBE0, 6 runs (115 atoms): 375 to 1,295 s each on 16 vCPUs (Intel Xeon).", "melt and quench of the insulator on the channel with PET-MAD, 10 runs (291 atoms): 919 to 2,145 s each on 16 vCPUs (AMD EPYC).", "r²SCAN relaxation of the stack in the DFT code, 10 runs (381 atoms): 495 to 1,134 s each on 16 vCPUs (Intel Xeon)."]}